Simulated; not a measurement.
{"step": "CH3OH* → CH3* + OH*", "face": "ScSi(010)", "about": "Part of a network of reactions for the thermal atomic layer deposition of ScSi on itself. The slab was cut from the crystal at rev-vdW-DF2's lattice (a = 3.975, b = 9.870, c = 3.658 Å), and is 7.6 Å thick, with its lowest 50% of atoms held and Sc and Si outermost. In rev-vdW-DF2 it had the lowest surface energy of 26 endings of 9 low-index faces that aren't polar, each in its smallest cell, at chemical potentials midway between those of the film's equilibria with its two neighbouring solids. In rev-vdW-DF2's tests of this slab with Cl, CO and an adatom, a finer k-mesh than the energies' moved an energy of adsorption by up to 0.01 eV (0.6%), a wider cell (where the site was the same) by 0.007 eV (0.3%), and more held layers by 0.02 eV (1.1%), where the percentages are of those energies' mean size. Its low work function can bring the program's warning of density in the vacuum, but 7.5 Å more vacuum moved the energies of HN(CH₃)₂, CH₃ and Br by at most 0.001 eV (0.1% of their binding).", "method": "Plane-wave PAW DFT in our DFT code. rev-vdW-DF2 made the structures and vibrations, from starts that learned potentials proposed, and r²SCAN+rVV10, optB88-vdW and RPBE are single points on those structures. optB88-vdW is close kin to rev-vdW-DF2, so their agreement shows little, and RPBE has no dispersion, so it binds large fragments too weakly. A star marks what is adsorbed. Each fragment is alone in its cell on a clean face, where a film that grows is crowded and rough. Energies are electronic, with no zero-point energy unless they say so. The slab is Sc32Si32, with its lowest 32 atoms held, in a cell of 1.16 nm² by 25 Å, with a dipole correction. Its k-mesh is 2×2 shifted for structures and 3×3 for energies, which are extrapolated from a Gaussian smearing of 0.2 eV. Each energy had a search for lower electronic states. rev-vdW-DF2's also tested for a magnet, and the other methods have spin only where it found one. Wavenumbers are with the slab held still, so by the reduced mass the stretch of a bond to one of its atoms is too low, by up to about half where that atom is much the lighter. Reactants and products are each at their lowest found, and apart, from runs that aren't among those timed here. Free molecules and solids were relaxed in rev-vdW-DF2 too, in cells and meshes of their own, and each method has one cutoff for them and the slab. Atoms count as bonded within 1.22 times the sum of their covalent radii plus 0.1 Å, and hollows of different stacking aren't told apart.", "search": "The learned potential PET-MAD began 18 scans and 40 guesses with the bonds half made, and refined the lowest, which it also tried at 24 other places. Another learned potential climbed from 32 copies of the lowest tops. DFT tried 3 of the lowest paths, and a lower one may exist. Moves between sites and conformers are taken to be faster than the step. One calculator jumped between all these structures, which is the likely cause of any warning on its trajectory's energy.", "known_errors": ["Against 15 barriers of small molecules on Ru, Rh, Ir and NiAl, derived from measurements (three are those of functionals that match molecular beams, one of them RPBE), the mean absolute error was 0.41 eV (46% of the mean size) in rev-vdW-DF2, 0.50 (55%) in r²SCAN+rVV10, 0.35 (39%) in optB88-vdW and 0.16 (18%) in RPBE. On average rev-vdW-DF2 put the 7 from the gas 0.56 eV (77%) too low, the 5 splittings on the surface 0.29 eV (31%) too low and the 3 recombinations 0.28 eV (22%) too high. In rev-vdW-DF2, 29 differences between them of over 0.2 eV (0.87 on average) were 58% off, and 86% had the right sign. So rev-vdW-DF2 missed our pass mark (0.2 eV and 25%, with differences under 50% off and 85% right in sign). RPBE met it. Trends between faces are barely tested. No measured case had a halogen, a precursor or a large ligand, or was on Mo or a silicide.", "A random 162 steps were searched again on PET-MAD alone, about three times as hard and from another seed. In rev-vdW-DF2 its top was over 0.1 eV lower (about 14% of a typical barrier) in 24, and that much higher in 11. Only 10 of the lower ones were converged saddles that lead to the products, and those were at most 0.5 eV lower.", "As a test of the program alone, VASP made r²SCAN+rVV10 single points on the same structures for 1099 steps of smaller fragments without spin. Its barriers differed from our DFT code's by a mean 0.004 eV (0.6% of their mean size), and by at most 0.03."], "outcome": "The top is a saddle that was converged on DFT's forces, with a negative curvature along its mode. DFT relaxations from its two sides gave the structures before and after it. Those could stop at 0.05 eV/Å, so either may be a shelf and no true minimum.", "top_above_the_reactants_eV": {"rev-vdW-DF2": 0.84, "r²SCAN+rVV10": 0.83, "optB88-vdW": 0.78, "RPBE": 0.96, "range": "0.18 eV, 21% of their mean size (0.06 eV without RPBE)"}, "top_above_the_free_molecule_eV": {"rev-vdW-DF2": -0.12, "r²SCAN+rVV10": -0.18, "optB88-vdW": -0.22, "RPBE": 0.47, "range": "0.69 eV, 279% of their mean size (0.10 eV without RPBE)", "signs": "differ, but only by RPBE's"}, "reaction_energy_eV": {"rev-vdW-DF2": -1.9, "r²SCAN+rVV10": -2.03, "optB88-vdW": -2.0, "RPBE": -1.81, "range": "0.22 eV, 11% of their mean size (0.13 eV without RPBE)", "signs": "agree"}, "rates": {"about": "By transition-state theory, at kT/h over the highest in free energy of the top and the two sides, with no tunnelling, diffusion or count of equivalent paths. Where two fragments meet, a constant is per site, and is to be multiplied by both coverages. The adsorbate's atoms vibrate harmonically on a rigid slab, with imaginary modes and those under 50 cm⁻¹ raised to that, which understates the entropy of what is loosely bound.", "°C": [200, 300, 400], "forward": {"rev-vdW-DF2_zero_point_change_to_the_top_eV": -0.14, "rev-vdW-DF2_prefactor_over_the_top_at_300_°C_per_s": "1.8e+12", "log10_rate_constant_per_s": {"rev-vdW-DF2": [4.8, 6.2, 7.1], "r²SCAN+rVV10": [4.8, 6.2, 7.2], "optB88-vdW": [5.4, 6.6, 7.6], "RPBE": [3.5, 5.1, 6.2], "range": [1.9, 1.5, 1.4], "range_without_RPBE": [0.6, 0.4, 0.5]}}, "backward": {"rev-vdW-DF2_zero_point_change_to_the_top_eV": 0.01, "rev-vdW-DF2_prefactor_over_the_top_at_300_°C_per_s": "6.7e+12", "log10_rate_constant_per_s": {"rev-vdW-DF2": [-16.5, -11.3, -7.7], "r²SCAN+rVV10": [-17.8, -12.5, -8.7], "optB88-vdW": [-17.0, -11.8, -8.1], "RPBE": [-16.8, -11.6, -8.0], "range": [1.3, 1.2, 1.0], "range_without_RPBE": [1.3, 1.2, 1.0]}}, "from_the_gas": {"about": "Of an ideal gas that is trapped at every collision, and then either leaves or takes this step, on 15 sites a nm².", "collisions_per_site_and_s_at_10_Pa": [14000.0, 13000.0, 12000.0], "log10_chance_per_collision": {"rev-vdW-DF2": [-1.6, -1.8, -1.9], "r²SCAN+rVV10": [-0.9, -1.2, -1.4], "optB88-vdW": [-0.6, -1.0, -1.2], "RPBE": [-7.8, -6.9, -6.3], "range": [7.2, 5.9, 5.1], "range_without_RPBE": [1.0, 0.8, 0.7]}}}, "in_rev-vdW-DF2": {"apart": {"CH3OH*": "O to 1 Sc", "CH3*": "C to 2 Sc", "OH*": "O to 2 Sc"}, "along_the_path": {"before": {"eV_against_the_top_on_the_structures_mesh": -0.83, "parting_C1–O5_Å": 1.45, "bonded": "O to 1 Sc"}, "top": {"eV_against_the_top_on_the_structures_mesh": 0.0, "parting_C1–O5_Å": 1.9, "bonded": "C to 1 Sc; H to 1 Sc (×2); O to 1 Sc"}, "after": {"eV_against_the_top_on_the_structures_mesh": -2.54, "parting_C1–O5_Å": 5.35, "bonded": "C to 2 Sc; O to 1 Sc"}}, "at_the_top": {"bonds_to_the_slab_Å": {"C1–Sc(s)": [2.59], "H2–Sc(s)": [2.28], "H4–Sc(s)": [2.29], "O5–Sc(s)": [2.11]}, "own_bonds_Å": {"C1–H2": 1.1, "C1–H3": 1.09, "C1–H4": 1.1, "O5–H6": 0.98}, "bader_charge_e": -0.56, "bader_charges_e": {"C1": -0.07, "H2": 0.02, "H3": 0.06, "H4": 0.0, "O5": -1.07, "H6": 0.52}, "work_function_eV": {"clean": 2.93, "with_it": 2.95}, "d_band_centre_of_the_bonded_atoms_when_clean_eV": 1.38, "moment_of_the_cell_μB": 0.7, "largest_move_of_a_slab_atom_Å": 0.18, "wavenumbers_cm-1": "502i 97 99 149 223 318 338 415 539 700 810 865 1411 1439 2860 3024 3138 3608", "structure_Å": "C1 0.00 0.00 2.44; H2 0.84 -0.52 1.96; H3 0.06 0.02 3.53; H4 -0.50 0.87 2.00; O5 -1.28 -1.38 2.18; H6 -2.04 -1.07 2.72; Sc(s) 0.73 0.77 0.08; Sc(s) -1.70 -1.87 0.17"}}, "notes": ["No barrier was sought between the gas and its adsorbed state."], "run_times": ["a search for a fragment's poses with the learned potential PET-MAD (70 atoms): 173 s on 16 vCPUs (AMD EPYC).", "a search for a step's saddles with the learned potential PET-MAD (70 atoms): 868 s on 16 vCPUs (AMD EPYC).", "rev-vdW-DF2 search for a saddle and its ends in our DFT code, with the learned potential PET-MAD choosing the steps (70 atoms): 1,282 s on 16 vCPUs (Intel Xeon).", "rev-vdW-DF2 relaxation of a slab in our DFT code (64 atoms): 66 s on 16 vCPUs (Intel Xeon).", "rev-vdW-DF2 single point on a slab in our DFT code, with a search for lower electronic states, 3 runs (64 to 70 atoms): 26 to 1,044 s each on 16 vCPUs (AMD EPYC, Intel Xeon).", "r²SCAN+rVV10 single point on a slab in our DFT code, with a search for lower electronic states, 2 runs (64 to 70 atoms): 99 to 434 s each on 16 vCPUs (AMD EPYC, Intel Xeon).", "optB88-vdW single point on a slab in our DFT code, with a search for lower electronic states, 2 runs (64 to 70 atoms): 34 to 441 s each on 16 vCPUs (AMD EPYC).", "RPBE single point on a slab in our DFT code, with a search for lower electronic states, 2 runs (64 to 70 atoms): 48 to 393 s each on 16 vCPUs (Intel Xeon).", "searches for saddles and their ends with a learned potential, and not DFT (70 atoms): 22 s on one shared H100.", "rev-vdW-DF2 force constants of an adsorbate by finite differences in our DFT code (70 atoms): 794 s on 16 vCPUs (Intel Xeon)."]}